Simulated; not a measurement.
{"formula": "BiInTeS2", "space_group": "P2_1/m", "property": "point defect", "of": {"defect": "Bi vacancy"}, "method": {"name": "r²SCAN+rVV10 supercell at one k-point, searched from several starting structures in PBEsol, corrected for its size, and set against HSE06's band edges", "program": "VASP 6.6.1, with our DFT code for the band edges and the permittivity, and pydefect 0.10.1 for the correction"}, "notes": ["Charges from +3 to −3 were calculated, in a supercell of 50 atoms whose images lie 11.0 Å apart. There, at one mean-value k-point, away from Γ, VASP relaxed 52 defect structures with PBEsol, and then, with r²SCAN+rVV10, the best at each charge that the defect held. A relaxation stops, often at its first step in the second functional, once it is predicted to gain under 4 meV more in the first or 8 meV in the second, and that gain is counted. One that runs out of steps may have up to 50 meV left. The size correction (after Kumagai and Oba) uses a static permittivity of 20 to 109 by axis.", "The remaining notes are on the crystal's structure and ground state.", "With spin–orbit coupling a gap in r²SCAN+rVV10 is usually too narrow, so it needn't be nearer the real one than the gap without."], "caution": "Some of these results are doubtful; see the notes after them.", "structure": {"cell": {"a": 6.748, "b": 5.321, "c": 7.947, "beta": 96.66}, "sites": [["Bi", "2e", 0.2416, 0.25, 0.4084], ["In", "2e", 0.1172, 0.25, 0.8619], ["Te", "2e", 0.4946, 0.25, 0.7628], ["S", "2e", 0.9015, 0.25, 0.5711], ["S", "2e", 0.9453, 0.25, 0.1215]], "relaxed_in": "r²SCAN+rVV10", "starting_structure": "a calculated one from the Alexandria database"}, "values": {"host_band_gap_eV": 1.61, "stable_charges": [3, 1, -1, -3], "further_charges_may_be_stable": true, "transition_levels": [{"charges": "+3/+1", "above_valence_band_eV": 0.47, "below_conduction_band_eV": 1.14}, {"charges": "+1/-1", "above_valence_band_eV": 0.69, "below_conduction_band_eV": 0.92}, {"charges": "-1/-3", "above_valence_band_eV": 0.84, "below_conduction_band_eV": 0.77}], "formation_energy_with_fermi_level_at_valence_band_top_eV": {"+3": -0.36, "+2": 0.66, "+1": 0.58, "-1": 1.95, "-3": 3.63}, "formation_energy_with_fermi_level_in_mid_gap_eV": 1.15, "growth_for_these_energies": {"favours_the_defect": "most", "chemical_potentials_from_elements_at_0_K_eV": {"Bi": -0.68}, "in_equilibrium_with": ["the phases into which the crystal would decompose, in its place", "elemental Te", "solid In₂S₃ from the Materials Project", "solid Bi₂Te₂S from the Materials Project", "solid BiInS₃ (structure by analogy)"]}, "opposite_growth": {"chemical_potentials_from_elements_at_0_K_eV": {"Bi": -0.03}, "in_equilibrium_with": ["the phases into which the crystal would decompose, in its place", "solid In₂S₃ from the Materials Project", "solid Bi₂Te₂S from the Materials Project", "solid BiInS₃ (structure by analogy)", "solid Bi₄Te₃ from the Materials Project"], "adds_to_formation_energy_eV": 0.65}}, "ground_state": {"method": "r²SCAN+rVV10", "program": "our DFT code", "energy_above_hull_meV_per_atom": 110, "magnetic_order": "none"}, "notes_on_the_results": {"notes": ["Aligned by the mean electrostatic potential, HSE06's valence-band top lies 0.21 eV below r²SCAN+rVV10's, and its conduction-band bottom 0.12 eV above r²SCAN+rVV10's, whose gap is 1.27 eV with the supercell's settings. These values leave out spin–orbit coupling, which narrows the ground state's gap by 0.12 eV. Unless it is said below, a deep level stays put while those edges move, so its depth changes by that edge's shift.", "The level (+3/+1) takes more than one electron at once (negative U), and there the charge +2 lies 0.55 eV higher. The level (+1/−1) is where those two charges cross, but the charge 0 may be stable between them, since its hole might trap itself in so polar a crystal, and no distortion that would trap it was calculated. The charge of +1 may not be stable at all, since the state at a charge of 0 may lie lower. The level (−1/−3) takes more than one electron at once (negative U), and there the charge −2 lies 0.34 eV higher with its hole self-trapped (and its self-interaction taken out).", "At a charge of −3, its 4 nearest S (at first 2.76 to 2.85 Å away) move by 0.1 to 0.4 Å inwards, and its nearest Te (at first 3.12 Å away) moves about 0.25 Å outwards. At a charge of −1, one S atom nearby moves 1.2 Å away from the site, and then has 1 Te at 2.49 Å, 1 In at 2.59 Å and 1 Bi at 2.99 Å. At a charge of +1, one S atom nearby moves 1.3 Å, and then has 1 Te at 2.49 Å, 1 In at 2.60 Å and 1 Bi at 2.88 Å, and two Te have formed a bond of 2.81 Å. At a charge of +3, one Te atom nearby moves 3.6 Å, into the empty site, and then has 4 S at 2.42 to 2.65 Å.", "These energies put the crystal 110 meV per atom above its competing phases of other formulas, so it is taken as level with them, which narrows the chemical potentials' range or fixes them.", "The following capture's numbers are only for information, and aren't settled, since one of its two states is never stable. At a charge of −2 the defect can capture an electron from the conduction-band bottom, which frees 1.11 eV. The atoms then move, by 11.5 amu^½ Å in mass-weighted distance, and give 0.65 eV to phonons, so the emission peaks at 0.46 eV. Of that relaxation, 0.15 eV is the correction for the cell's size, mostly for the ions' polarisation beyond it. The motion and its forces are only those within the cell. By the forces that set off that motion, the phonons' mean energy is 18 meV, and so the Huang–Rhys factor is 36. That makes the band 0.25 eV wide at half its height in the cold, and 0.44 eV at 300 K. The two states' parabolas cross 0.08 eV up, which is the classical barrier to capture without light. Any error in HSE06's gap passes into these energies. This capture is at the level (−2/−3), 0.50 eV above the valence-band top and 1.11 eV below the conduction-band bottom. That isn't among the levels above, since the state at a charge of −2 misses being stable by 0.34 eV where it comes nearest. In that state the hole traps itself. 31% of its orbital is on one S, with 24% on one Te and 13% on one In, up to 5.6 Å away. The S's bond to In, of 2.51 Å, hardly changes, and its 2 bonds to Bi, of 2.73 to 2.79 Å, lengthen by between 0.13 and 0.17 Å. The S moves 0.43 Å relative to those neighbours.", "At a charge of +2, +1 and 0 at least one starting structure didn't settle, or rearranged the whole cell, and is left out. At a charge of −1 or above, the vacancy's holes can bond the anions around it in many ways. So further starting structures brought those anions together, or moved one towards the empty site. The most promising new structures, if any, were also relaxed in r²SCAN+rVV10, and count where it finds them clearly lower. A still lower one isn't ruled out.", "These further numbers aren't settled. With a calculated band mass of 0.73 free-electron masses, a hydrogen-like model would bind the hole at a charge of 0 by under 0.01 eV.", "With the Fermi level at the valence-band top, the formation energy is 3.14 eV at a charge of −2. By these runs that charge is never stable.", "With the Fermi level less than 0.12 eV above the valence-band top, or less than 0.40 eV below the conduction-band bottom, its energy is below zero, so it would form until it had pushed the Fermi level back. No growth is in equilibrium with so unstable a crystal. Its own atoms' chemical potentials are on average 0.11 eV higher than those that are used, and one element's may be many times that, which would shift the formation energies, but not the levels.", "At a charge of +3 it has in effect become Te on Bi's site beside a vacancy of Te. No barrier to that change was calculated, so a plain vacancy may persist, with other levels. Only the nearest neighbours are listed, so longer bonds may be left out.", "The remaining notes are on the crystal's structure and ground state.", "Spin–orbit coupling narrows the gap in r²SCAN+rVV10 little, if at all. In our tests on such compounds of Pb, Bi or Po, that gap was typically 20 to 30% narrower than HSE06's, which may itself be too wide."], "on_the_method": {"known_error": "This sort of defect wasn't checked systematically, but donors' levels deeper than 0.1 eV were 0.4 eV from measured ones on average, and anion vacancies' 0.6 eV; formation energies were 0.5 eV off for Schottky and Frenkel pairs, nearly all in halides, and a like calculation of neutral oxygen vacancies was 0.8 eV off."}}, "run_times": {"this_property": ["Our DFT code, r²SCAN single point, 2 runs (10 atoms): 6 s (36 k-points) and 17 s (150 k-points) on 4 vCPUs (AMD EPYC).", "Our DFT code, r²SCAN single point with band energies (10 atoms, 36 k-points, bands at 97 k-points): 9 s on 16 vCPUs (AMD EPYC).", "Our DFT code, r²SCAN single point with band energies, 4 runs (10 atoms): from 9 s (36 k-points, bands at 10 k-points) to 22 s (36 k-points, bands at 67 k-points) on 4 vCPUs, summing to 55 s.", "Our DFT code, HSE06 single point with band energies (10 atoms, 75 k-points, bands at 9 k-points): 6.4 min on 16 vCPUs (AMD EPYC).", "Our DFT code, r²SCAN DFPT Γ-point phonons, permittivity and Born charges with their ground state (10 atoms, 60 k-points, 280-point k-mesh for the density and further k-points of its own for the field's response): 98 s on 16 vCPUs (AMD EPYC).", "Our DFT code, r²SCAN DFPT Γ-point phonons with their ground state (10 atoms, 210 k-points): 56 s on 16 vCPUs (AMD EPYC).", "pydefect, finite-size charge corrections, 69 runs: 2 to 6 s each on 4 vCPUs (AMD EPYC), summing to 3.5 min.", "Its runs, timed or not, include those on the perfect crystal, and any on an element, but not those behind its hull of competing phases."]}}